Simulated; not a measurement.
{"formula": "La9AlSn2", "space_group": "P4/mmm", "property": "electric field gradients and quadrupole couplings", "method": {"name": "r²SCAN", "program": "dft", "known_error": "In our tests on 74 crystals, none a known magnet or with a U, 83 quadrupole couplings lay typically 10% from the measured ones, but small ones can be far off, and in four salts with nearly degenerate d orbitals Fe's Mössbauer splittings were mostly 1.6 to 3 times too large."}, "notes": ["The gradients are for atoms at rest. Vzz is the tensor's principal value of largest size. A coupling is the size of eQVzz/h, for the isotope's tabulated quadrupole moment Q (Stone, IAEA, INDC(NDS)-0833, 2021). A site's number counts its element's sites in the structure's order.", "Spin–orbit coupling is left out, which can move the gradients at and beside Sn. In our tests it moved some heavy elements' by next to nothing, and Bi's in Bi₂Se₃ by over half.", "The gradients are those of the magnetic state, whose order, uneven filling of the orbitals or slight distortion can give a site a gradient or an asymmetry that the structure's symmetry forbids. Where it makes a site's atoms differ, the largest is given. An NQR line leaves out the hyperfine field of that order, which would split it."], "caution": "Some of these results are doubtful; see the notes after them.", "values": {"sites": {"La1": {"Vzz_1e21_V_per_m2": 15.9, "asymmetry": 0.0, "isotope": "139La", "quadrupole_coupling_size_MHz": 79.0, "highest_NQR_line_MHz": 16.9}, "La2": {"Vzz_1e21_V_per_m2": 13.3, "asymmetry": 0.04, "isotope": "139La", "quadrupole_coupling_size_MHz": 66.2, "highest_NQR_line_MHz": 14.2}, "La3": {"Vzz_1e21_V_per_m2": 14.0, "asymmetry": 0.0, "isotope": "139La", "quadrupole_coupling_size_MHz": 69.7, "highest_NQR_line_MHz": 14.9}, "La4": {"Vzz_1e21_V_per_m2": 15.5, "asymmetry": 0.06, "isotope": "139La", "quadrupole_coupling_size_MHz": 77.2, "highest_NQR_line_MHz": 16.5}, "Al": {"Vzz_1e21_V_per_m2": -0.32, "asymmetry": 0.0, "Vzz_axis": "along c", "isotope": "27Al", "quadrupole_coupling_size_MHz": 1.15, "highest_NQR_line_MHz": 0.344}, "Sn": {"Vzz_1e21_V_per_m2": 0.93, "asymmetry": 0.0}}}, "structure": {"cell": {"a": 5.032, "c": 15.082}, "sites": [["La", "1a", 0, 0, 0], ["La", "2e", 0, 0.5, 0.5], ["La", "2g", 0, 0, 0.3315], ["La", "4i", 0, 0.5, 0.1641], ["Al", "1c", 0.5, 0.5, 0], ["Sn", "2h", 0.5, 0.5, 0.332]], "relaxed_in": "r²SCAN", "starting_structure": "a calculated one from the Alexandria database"}, "ground_state": {"method": "r²SCAN", "program": "dft", "energy_above_hull_meV_per_atom": 13, "magnetic_order": "ferromagnetic", "kind_of_order_is_decided_in_this_method": false}, "notes_on_the_results": {"notes": ["By Löwdin's projections, Al's p orbital along the axis of Vzz holds 0.80 electrons, and the two across it 0.77 each on average. These counts move charge from anions to cations, so they compare only between sites with like neighbours, and to about 0.03 electron. In our tests an imbalance of under 0.2 electron followed the gradient poorly.", "At La1, La2, La3, La4 and Sn, a coarser mesh of k-points may change the gradient by up to a quarter, or by 0.04 × 10²¹ V/m² where it is small.", "The remaining notes are on the crystal's structure and ground state.", "The magnetic order is undecided, since the lowest states are too close to rank with confidence. DFT often gives a metal weak moments that the real one lacks, so this one's may not be real."]}, "run_times": {"this_property": ["r²SCAN single point with electric field gradients, 2 runs (12 atoms, spin-polarised): 51 s (256 k-points) and 62 s (486 k-points) on 16 vCPUs (AMD EPYC).", "r²SCAN single point (12 atoms, 256 k-points, spin-polarised): 63 s on 16 vCPUs (AMD EPYC).", "Together these used 47 vCPU-minutes."]}}